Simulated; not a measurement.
{"formula": "InCrUO6", "space_group": "P-31c", "property": "effective masses", "method": {"name": "r²SCAN+U without spin–orbit coupling or phonons, as the bare bands' conductivity masses, averaged over each edge's carriers at 300 K", "program": "The DFT code and BoltzTraP2 26.3.1"}, "notes": ["A carrier's mass is the harmonic mean over directions.", "The distance to the next band is the least at one k-point, among the states within 0.1 eV of the edge.", "A density-of-states mass is that of one band with both spins which would hold as many carriers.", "The moments are held in their order, which a real crystal may have lost at 300 K. Another order, even of nearly the same energy, can halve or double a heavy mass.", "Values are capped at 50 mₑ. A heavier mass is only rough, and the interpolation's noise can make it far too light.", "These masses can depend strongly on the U, and with the same U two codes differed by a quarter in one of our tests. Real carriers in such a crystal may hop as small polarons, which are left out.", "In reality an actinide's 5f bands are much changed by spin–orbit coupling and by correlation, which are left out, so the figures for any edge that is made of them are only a rough guide.", "The remaining notes are on the crystal's structure and ground state.", "In our tests on oxides, the gap in r²SCAN with a U missed measured ones by 0.5 eV on average, and was about as often too wide as too narrow.", "With spin–orbit coupling a gap in r²SCAN+U is usually too narrow, so it needn't be nearer the real one than the gap without.", "r²SCAN+U can choose the wrong magnetic order, or give one to a crystal that really has none."], "caution": "Some of these results are doubtful; see the notes after them.", "structure": {"cell": {"a": 5.21, "c": 9.268}, "sites": [["In", "2c", "1/3", "2/3", 0.25], ["Cr", "2d", "2/3", "1/3", 0.25], ["U", "2b", 0, 0, 0], ["O", "12i", 0.0247, 0.3436, 0.6291]], "relaxed_in": "r²SCAN+U (U = 1 eV on Cr and 1 eV on uranium)", "starting_structure": "a calculated one from the Alexandria database"}, "values": {"electron_mass_mₑ": "over 50", "electron_masses_by_direction_mₑ": {"in the ab plane": "over 50", "along c": 35}, "electron_density_of_states_mass_mₑ": 26, "effective_density_of_conduction_states_at_300_K_per_cm3": 3.3e+21, "conduction_bottom_at": "M", "distance_to_the_next_conduction_band_of_its_spin_eV": 0.0, "distance_to_the_conduction_bottom_of_the_other_spin_eV": 0.05, "hole_mass_mₑ": 5.1, "hole_masses_by_direction_mₑ": {"in the ab plane": 5.4, "along c": 4.5}, "hole_density_of_states_mass_mₑ": 7.0, "effective_density_of_valence_states_at_300_K_per_cm3": 4.7e+20, "valence_top_at": "M", "distance_to_the_next_valence_band_of_its_spin_eV": 0.0, "distance_to_the_valence_top_of_the_other_spin_eV": 0.72}, "ground_state": {"method": "r²SCAN+U", "program": "dft", "energy_above_hull_meV_per_atom": 42, "magnetic_order": "ferromagnetic"}, "notes_on_the_results": {"notes": ["Electrons, whose edge lies at M: 160 mₑ in the ab plane and 34.8 along c, with a harmonic mean of 72. Their density-of-states mass, that of one band with both spins which would hold as many carriers as all their valleys do, is 25.8 mₑ. At the edge's own wavevector, the next band of its spin lies 0.06 eV higher. Among the states within 0.1 eV of the edge, that vertical distance falls to zero. The other spin's edge lies about 0.05 eV higher.", "The gap of these bands, 1.44 eV, is well under HSE06's, 2.85, but HSE06 can overstate the gaps of such compounds, so either may be the nearer."], "on_the_method": {"known_error": "We have no test on magnets or on bands as narrow as its electrons' and holes', whose masses depend strongly on the functional and the U, and whose real carriers often hop as small polarons."}}, "run_times": {"this_property": ["r²SCAN+U single point with band energies, 5 runs (18 atoms, 196 k-points, spin-polarised): from 9 s (bands at 15 k-points) to 69 s (bands at 320 k-points) on 16 vCPUs, summing to 2.5 min.", "BoltzTraP2, band interpolation and Boltzmann transport (18 atoms, 16 bands, 196 irreducible k-points): 8 s on 4 vCPUs (AMD EPYC).", "Together these used 41 vCPU-minutes."]}}